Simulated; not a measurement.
{"formula": "YbTcSi2O7", "space_group": "C2", "property": "magnetic ground state among collinear orders", "method": {"name": "r²SCAN", "program": "dft", "known_error": "On compounds of Ce, Yb and the actinides in our tests, it told rightly whether a magnet has a net moment or is an antiferromagnet in 29 of 41, and gave moments to 30 of 43 that have no magnetic order. Its competing phases and elements may have used any of our builds. Put on one zero, their energies agreed within 0.13 meV per atom in nine of ten, but about one magnetic run in fifty ended in another state."}, "notes": ["The moments are spins alone, and a site's is that within a sphere whose radius is about 0.4 of its atom's shortest bond. That holds only a third to three quarters of a 4d or 5d ion's spin.", "A label such as O4 counts that element's sites, in the structure's order.", "The values with spin–orbit coupling rest on a further run, with no atom moved and the spins started along c. All the others leave it out.", "r²SCAN binds trivalent Yb too weakly, by about 0.6 eV for each Yb atom beyond its usual error, and divalent YbCl₂ by 0.4, in our tests against measurement. It also puts Yb's filled 4f levels too high, which narrows the gap of a compound of divalent Yb or closes it.", "Beside the open 4f shell of trivalent Ce, Eu or Yb, the gap in r²SCAN usually opens at the 4f levels, and was 4 to 8 times too narrow in our tests on five oxides."], "caution": "Some of these results are doubtful; see the notes after them.", "values": {"magnetic_order": "antiferromagnetic", "kind_of_order_is_decided_in_this_method": true, "net_moment_μB_per_formula_unit": 0.0, "site_moments_μB": {"Yb": [0.52, -0.52], "Tc": [1.45, -1.45], "O4": [0.05, -0.05]}, "with_spin_orbit": {"sizes_of_spin_moments_μB": {"Yb": 0.45, "Tc": 1.43}}, "without_it_on_the_same_k_points": {"sizes_of_spin_moments_μB": {"Yb": 0.52, "Tc": 1.45}}, "list_of_orders": [{"order": "the ground state's order (spins opposed in all of the Tc–Tc pairs at 4.65 Å and all at 5.41 Å)", "energy_meV_per_magnetic_atom": -2.2}, {"order": "spins opposed in all of the Tc–Tc pairs at 4.65 Å and half at 5.41 Å", "energy_meV_per_magnetic_atom": -1.7}, {"order": "spins opposed in all of the Tc–Tc pairs at 4.65 Å and none at 5.41 Å", "energy_meV_per_magnetic_atom": -1.3}, {"order": "spins opposed in half of the Tc–Tc pairs at 4.65 Å and half at 5.41 Å", "energy_meV_per_magnetic_atom": -1.0}, {"order": "parallel spins", "energy_meV_per_magnetic_atom": 0}, {"order": "Tc opposed to Yb", "energy_meV_per_magnetic_atom": 59}]}, "structure": {"cell": {"a": 6.719, "b": 8.471, "c": 4.653, "beta": 100.6}, "sites": [["Yb", "2a", 0, 0, 0], ["Tc", "2a", 0, 0.6196, 0], ["Si", "4c", 0.2149, 0.2888, 0.4165], ["O", "2b", 0, 0.2296, 0.5], ["O", "4c", 0.1252, 0.7979, 0.2768], ["O", "4c", 0.1993, 0.4525, 0.2356], ["O", "4c", 0.2325, 0.642, 0.785]], "relaxed_in": "r²SCAN", "starting_structure": "a calculated one from the Open Quantum Materials Database"}, "ground_state": {"method": "r²SCAN", "program": "dft", "energy_above_hull_meV_per_atom": 72}, "notes_on_the_results": {"notes": ["By their coarse meshes of k-points, the list's energies can be several meV off.", "Tc spins are opposed in all of the Tc–Tc pairs at 4.65 Å and in all at 5.41 Å. Yb spins are opposed in all of the Yb–Yb pairs at 4.65 Å and in all at 5.41 Å.", "This is the lowest state found from 15 collinear starts. The list's distances and energies, per Yb or Tc atom, are from rougher runs with fewer k-points, on the structure relaxed from parallel spins. With the full k-points, and relaxed only where that promised a gain, this state lies 2.2 meV per Yb or Tc atom below parallel spins. Relaxing this order promised next to no gain, so its structure is the one to which the parallel start relaxed. The list leaves out further states, from −0.7 up."]}}